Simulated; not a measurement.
{"formula": "ZnSbO2Cl", "space_group": "P2_1/m", "property": "band gap", "method": {"name": "HSE06, without phonons or spin–orbit coupling, but for the values that name the coupling", "program": "dft", "known_error": "In our tests on 31 oxides and halides of Zn, Cd, Ga, In, Ge, Sn or Sb, HSE06's gap was nearly always narrower than the measured one, by 0.55 eV on average."}, "notes": ["The change that spin–orbit coupling makes to the gap is from HSE06 made self-consistent with it.", "Coordinates of k are in the reciprocal axes of the conventional cell."], "values": {"band_gap_eV": 3.9, "gap_type": "indirect", "valence_top_at": "zone-boundary point k = (0.5, 0, 0.5)", "conduction_bottom_at": "Γ", "least_direct_gap_eV": 4.25, "least_direct_gap_at": "Γ", "band_gap_with_spin_orbit_eV": 3.87, "least_direct_gap_with_spin_orbit_eV": 4.23}, "structure": {"cell": {"a": 5.726, "b": 3.95, "c": 7.18, "beta": 83.29}, "sites": [["Zn", "2e", 0.1276, 0.25, 0.1093], ["Sb", "2e", 0.2001, 0.25, 0.6034], ["O", "2e", 0.0052, 0.25, 0.8564], ["O", "2e", 0.9536, 0.25, 0.4031], ["Cl", "2e", 0.5005, 0.25, 0.182]], "relaxed_in": "r²SCAN+rVV10", "starting_structure": "a calculated one, made by putting other elements into a structure from the Materials Project or the Crystallography Open Database and relaxing it with the learned potential PET-OMat"}, "ground_state": {"method": "r²SCAN+rVV10", "program": "dft", "energy_above_hull_meV_per_atom": 14, "band_gap_eV": 3.15, "band_gap_with_spin_orbit_eV": 3.13, "magnetic_order": "none"}, "run_times": {"this_property": ["HSE06 single point with band energies, 2 runs (10 atoms): 8 s (30 k-points, bands at 1 k-point) and 12 s (36 k-points, bands at 4 k-points) on 16 vCPUs (AMD EPYC).", "HSE06+SOC single point with band energies (10 atoms, 30 k-points, bands at 1 k-point): 40 s on 16 vCPUs (AMD EPYC).", "Together these used 16 vCPU-minutes."]}}